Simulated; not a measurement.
{"formula": "YBe3P3", "space_group": "R-3", "property": "spin–orbit splittings at the band edges", "method": {"name": "r²SCAN with spin–orbit coupling", "program": "dft", "known_error": "In our tests on 11 semiconductors with no atom heavier than tellurium, r²SCAN's split-off energies were typically 5% under the measured ones (in Carrier and Wei, arXiv:cond-mat/0403409), while its gaps are usually too narrow, and its spin splittings have had only one test against measurement (Sakano et al., arXiv:1205.3005)."}, "notes": ["The bands, and so the gap, were made self-consistent with spin–orbit coupling, with no atom moved.", "The crystal has an inversion, which with time reversal keeps every level twofold, so no band's spins are split.", "Coordinates of k are in the reciprocal axes of the conventional cell."], "caution": "The crystal's structure or ground state is in some doubt; see the notes after the results.", "structure": {"cell": {"a": 6.394, "c": 19.308}, "sites": [["Y", "6c", 0, 0, 0.1663], ["Be", "18f", 0.0018, 0.3361, 0.7084], ["P", "18f", 0.0008, 0.6692, 0.4075]], "relaxed_in": "r²SCAN", "starting_structure": "a guess, made by putting other elements into another crystal's structure, and relaxing or resizing it with learned potentials"}, "values": {"r²SCAN_gap_without_the_coupling_eV": 0.56, "r²SCAN_gap_with_the_coupling_eV": 0.54, "valence_top_at": "Γ", "conduction_bottom_at": "zone-boundary point k = (0.5, 0, 0.5)", "valence_spin_splitting_meV": 0, "valence_spin_splitting_coefficient_α_eV_Å": 0, "conduction_spin_splitting_meV": 0, "conduction_spin_splitting_coefficient_α_eV_Å": 0}, "ground_state": {"method": "r²SCAN", "program": "dft", "energy_above_hull_meV_per_atom": 0, "magnetic_order": "none"}, "notes_on_the_results": {"notes": ["Without the coupling, the valence edge at Γ has three levels within 208 meV. With it, the second pair of levels there lies 37 meV lower than the first, and the third 236 meV lower. The closest fit to one threefold level has a split-off energy of 65 meV. That doesn't count as a value, since unrelated levels can fit an energy so far under their spread by chance.", "Without the coupling, the conduction edge isn't a threefold level that lies clear of the other bands, so it gets no split-off energy.", "The remaining notes are on the crystal's structure and ground state.", "Learned potentials relaxed some other structures of this formula and put them higher, and DFT didn't calculate them, so one may still be lower.", "At its size, the gap in r²SCAN is typically 20 to 40% too narrow, by our tests, and can be under half the real one."]}, "run_times": {"this_property": ["r²SCAN+SOC single point with band energies (14 atoms, 81 k-points, with a search for the band edges over many further k-points): 11 s on 16 vCPUs (Intel Xeon)."]}}